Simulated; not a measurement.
{"formula": "C5H15NO6P2", "space_group": "P-1", "property": "effective masses", "method": {"name": "r²SCAN+rVV10 without spin–orbit coupling or phonons, as the bare bands' conductivity masses, averaged over each edge's carriers at 300 K", "program": "The DFT code and BoltzTraP2 26.3.1"}, "notes": ["A carrier's mass is the harmonic mean over directions.", "The distance to the next band is the least at one k-point, among the states within 0.1 eV of the edge.", "A density-of-states mass gives the effective density of states at 300 K, and can lie under the conductivity mass where a band isn't parabolic.", "Values are capped at 50 mₑ. A heavier mass is only rough, and the interpolation's noise can make it far too light.", "Coordinates of k are in the reciprocal axes of the conventional cell.", "The remaining notes are on the crystal's structure and ground state.", "In a crystal of molecules, the gap in r²SCAN+rVV10 was typically 35 to 45% narrower than by G₀W₀ in our tests."], "caution": "Some of these results are doubtful; see the notes after them.", "structure": {"cell": {"a": 7.379, "b": 7.557, "c": 10.25, "alpha": 83.06, "beta": 76.82, "gamma": 61}, "sites": [["C", "2i", 0.0869, 0.4959, 0.2866], ["C", "2i", 0.277, 0.2956, 0.0717], ["C", "2i", 0.2794, 0.0592, 0.3393], ["C", "2i", 0.2963, 0.3517, 0.203], ["C", "2i", 0.368, 0.9728, 0.7797], ["H", "2i", -0.0311, 0.4444, 0.3001], ["H", "2i", 0.029, 0.6414, 0.234], ["H", "2i", 0.1062, 0.5206, 0.3842], ["H", "2i", 0.1578, 0.8301, 0.0456], ["H", "2i", 0.1626, 0.1447, 0.4253], ["H", "2i", 0.1853, 0.2142, 0.0866], ["H", "2i", 0.1965, 0.4354, 0.0167], ["H", "2i", 0.2355, 0.741, 0.5759], ["H", "2i", 0.1961, 0.0608, 0.2634], ["H", "2i", 0.2983, 0.0904, 0.7063], ["H", "2i", 0.3686, 0.0455, 0.865], ["H", "2i", 0.399, 0.4219, 0.1818], ["H", "2i", 0.4033, 0.4697, 0.7356], ["H", "2i", 0.4314, 0.208, 0.0086], ["H", "2i", 0.4232, 0.2148, 0.3742], ["P", "2i", 0.1965, 0.855, 0.8285], ["P", "2i", 0.4159, 0.7975, 0.3938], ["O", "2i", 0.0247, 0.9739, 0.1592], ["O", "2i", 0.2427, 0.7385, 0.9642], ["O", "2i", 0.2623, 0.6984, 0.7235], ["O", "2i", 0.2318, 0.7592, 0.4766], ["O", "2i", 0.418, 0.2448, 0.5296], ["O", "2i", 0.5017, 0.3185, 0.7404], ["N", "2i", 0.4105, 0.1641, 0.2869]], "relaxed_in": "r²SCAN+rVV10", "starting_structure": "a measured one from the Crystallography Open Database"}, "values": {"electron_mass_mₑ": 0.81, "electron_masses_by_direction_mₑ": {"at 9° from the normal to the ab plane": 0.64, "at 11° from the normal to the ac plane": 0.84, "at 6° from a": 1.0}, "electron_density_of_states_mass_mₑ": 0.8, "effective_density_of_conduction_states_at_300_K_per_cm3": 1.8e+19, "conduction_bottom_at": "Γ", "distance_to_the_next_conduction_band_eV": 0.65, "hole_mass_mₑ": 42, "hole_masses_by_direction_mₑ": {"at 16° from a": 24, "at 12° from [011]": "over 50", "at 23° from [01−1]": "over 50"}, "hole_density_of_states_mass_mₑ": 16, "effective_density_of_valence_states_at_300_K_per_cm3": 1.6e+21, "valence_top_at": "zone-boundary point k = (0.5, 0, 0.5)", "distance_to_the_next_valence_band_eV": 0.1}, "ground_state": {"method": "r²SCAN+rVV10", "program": "dft", "energy_above_hull_meV_per_atom": 87, "magnetic_order": "none"}, "notes_on_the_results": {"notes": ["Holes, whose edge lies at the zone-boundary point k = (0.5, 0, 0.5): 24.3 mₑ at 16° from a, 58 at 12° from [011] and 81 at 23° from [01−1], with a harmonic mean of 42.4. Their density-of-states mass, with all bands and valleys, is 16.0 mₑ. At the edge's own wavevector, the next band lies 0.21 eV lower. Among the states within 0.1 eV of the edge, that vertical distance falls to about 0.10 eV.", "The remaining notes are on the crystal's structure and ground state.", "Its volume ends 6% smaller than in the measured structure from which it began. The calculation leaves out thermal and zero-point expansion."], "on_the_method": {"known_error": "We have no test on crystals of molecules or on bands as narrow as its holes', whose masses depend strongly on the functional, and whose real carriers often hop as small polarons."}}, "run_times": {"this_property": ["r²SCAN+rVV10 single point with band energies, 6 runs (58 atoms, 18 k-points): from 6 s (bands at 1 k-point) to 44 s (bands at 320 k-points) on 16 vCPUs, summing to 2.5 min.", "BoltzTraP2, band interpolation and Boltzmann transport (58 atoms, 8 bands, 443 irreducible k-points): 6 s on 4 vCPUs (AMD EPYC).", "Together these used 40 vCPU-minutes."]}}